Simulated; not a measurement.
{"formula": "Ga2Se2S", "space_group": "Cc", "property": "effective masses", "method": {"name": "r²SCAN without spin–orbit coupling or phonons, as the bare bands' conductivity masses, averaged over each edge's carriers at 300 K", "program": "The DFT code and BoltzTraP2 26.3.1", "known_error": "In our tests against HSE06 with spin–orbit coupling, r²SCAN's mean masses were 8% off for the electrons of 12 semiconductors and 13% off for the holes of nine, which were mostly too light."}, "notes": ["A carrier's mass is the harmonic mean over directions.", "The distance to the next band is the least at one k-point, among the states within 0.1 eV of the edge.", "The remaining notes are on the crystal's structure and ground state.", "The gap in r²SCAN is typically 20 to 30% too narrow, by our tests."], "structure": {"cell": {"a": 11.644, "b": 6.607, "c": 7.24, "beta": 120.56}, "sites": [["Ga", "4a", 0, 0.0718, 0], ["Ga", "4a", 0.1558, 0.4101, 0.482], ["Se", "4a", 0.2063, 0.0881, 0.6332], ["Se", "4a", 0.3614, 0.3937, 0.1094], ["S", "4a", 0.0328, 0.4127, 0.107]], "relaxed_in": "r²SCAN", "starting_structure": "a calculated one from the Open Quantum Materials Database"}, "values": {"electron_mass_mₑ": 0.22, "electron_masses_by_direction_mₑ": {"at 4° from the normal to the ab plane": 0.17, "along b": 0.25, "at 4° from a": 0.28}, "electron_density_of_states_mass_mₑ": 0.22, "effective_density_of_conduction_states_at_300_K_per_cm3": 2.6e+18, "conduction_bottom_at": "Γ", "distance_to_the_next_conduction_band_eV": 0.49, "hole_mass_mₑ": 1.0, "hole_masses_by_direction_mₑ": {"at 11° from c": 0.42, "at 11° from the normal to the bc plane": 2.3, "along b": 6.1}, "hole_density_of_states_mass_mₑ": 2.2, "effective_density_of_valence_states_at_300_K_per_cm3": 7.9e+19, "valence_top_at": "Γ", "distance_to_the_next_valence_band_eV": 0.5}, "ground_state": {"method": "r²SCAN", "program": "dft", "energy_above_hull_meV_per_atom": 15, "magnetic_order": "none"}, "notes_on_the_results": {"notes": ["The remaining notes are on the crystal's structure and ground state.", "Another structure of this formula, one from OQMD in space group Cc too but with its atoms arranged differently, lies 11 meV per atom below the crystal."]}, "run_times": {"this_property": ["r²SCAN single point with band energies, 2 runs (10 atoms, 48 k-points): 11 s (bands at 1 k-point) and 33 s (bands at 72 k-points) on 4 vCPUs (AMD EPYC).", "r²SCAN single point with band energies, 4 runs (10 atoms, 48 k-points): from 23 s (bands at 269 k-points) to 29 s (bands at 320 k-points) on 16 vCPUs (AMD EPYC), summing to 1.7 min.", "BoltzTraP2, band interpolation and Boltzmann transport (10 atoms, 2 bands, 574 irreducible k-points): 6 s on 4 vCPUs (AMD EPYC).", "Together these used 31 vCPU-minutes."]}}